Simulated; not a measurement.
{"formula": "CaMg10Ag2", "space_group": "Fmmm", "property": "electric field gradients and quadrupole couplings", "method": {"name": "r²SCAN", "program": "dft", "known_error": "In our tests on 74 crystals, 83 quadrupole couplings of various elements lay typically 10% from the measured ones, and within 25% four times in five, though small ones can be far off."}, "notes": ["The gradients are for atoms at rest. Vzz is the tensor's principal value of largest size. A coupling is the size of eQVzz/h, for the isotope's tabulated quadrupole moment Q (Stone, IAEA, INDC(NDS)-0833, 2021). A site's number counts its element's sites in the structure's order."], "caution": "Some of these results are doubtful; see the notes after them.", "values": {"sites": {"Ca": {"Vzz_1e21_V_per_m2": 0.3, "asymmetry": 0.2, "isotope": "43Ca", "quadrupole_coupling_size_MHz": 0.295, "highest_NQR_line_MHz": 0.063}, "Mg1": {"Vzz_1e21_V_per_m2": -0.5, "asymmetry": 0.7, "Vzz_axis": "at 36° to its shortest bond (to Mg)", "isotope": "25Mg", "quadrupole_coupling_size_MHz": 2.39, "highest_NQR_line_MHz": 0.663}, "Mg2": {"Vzz_1e21_V_per_m2": -0.88, "asymmetry": 0.84, "Vzz_axis": "at 30° to its shortest bond (to Ag)", "isotope": "25Mg", "quadrupole_coupling_size_MHz": 4.22, "highest_NQR_line_MHz": 1.14}, "Mg3": {"Vzz_1e21_V_per_m2": -0.55, "asymmetry": 0.62, "Vzz_axis": "at 32° to its shortest bond (to Ag)", "isotope": "25Mg", "quadrupole_coupling_size_MHz": 2.63, "highest_NQR_line_MHz": 0.742}, "Ag": {"Vzz_1e21_V_per_m2": -4.02, "asymmetry": 0.32}}}, "structure": {"cell": {"a": 5.785, "b": 14.231, "c": 14.293}, "sites": [["Ca", "4a", 0, 0, 0], ["Mg", "8d", 0.25, 0, 0.25], ["Mg", "16m", 0, 0.1118, 0.3961], ["Mg", "16m", 0, 0.1802, 0.1674], ["Ag", "8e", 0.25, 0.25, 0]], "relaxed_in": "r²SCAN", "starting_structure": "a calculated one from the Alexandria database"}, "ground_state": {"method": "r²SCAN", "program": "dft", "energy_above_hull_meV_per_atom": 28, "magnetic_order": "none"}, "notes_on_the_results": {"notes": ["At Ca and Ag, a coarser mesh of k-points may change the gradient by up to a quarter, or by 0.04 × 10²¹ V/m² where it is small.", "Where the asymmetry is near 1, Vzz's sign and axis say little."]}, "run_times": {"this_property": ["r²SCAN single point with electric field gradients, 2 runs (13 atoms): 11 s (320 k-points) and 16 s (768 k-points) on 16 vCPUs (AMD EPYC)."]}}